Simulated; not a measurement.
{"formula": "La2AgAlTe5", "space_group": "Cmc2_1", "property": "relaxed structure and formation energy", "method": {"name": "r²SCAN+rVV10", "program": "dft"}, "notes": ["A learned potential took the relaxation's first steps, and DFT finished it. No distortion of lower symmetry was looked for, except any that an order of spins or orbitals brings, so the crystal may be unstable against one.", "The values with spin–orbit coupling rest on a further run, with no atom moved. All the others leave it out.", "The hull is built from a list of measured and predicted phases of these elements, in the same method. Most of those were relaxed by a learned potential and then loosely by DFT, which in a few left the potential's cell as it was.", "In our tests the cohesive energies of 22 transition metals missed by 0.4 eV per atom on average, and a compound carries its elements' errors in proportion.", "A label such as La1 counts that element's sites, in the structure's order.", "Our list of phases has no other structure of this formula, so none was compared.", "r²SCAN+rVV10 puts Cu's and Ag's filled d levels too high, so such a compound's gap is typically 0.6 to 1.1 eV too narrow, and can close."], "structure": {"cell": {"a": 4.345, "b": 19.621, "c": 12.814}, "sites": [["Ag", "4a", 0, 0.2221, 0], ["La", "4a", 0, 0.1191, 0.3404], ["La", "4a", 0, 0.1281, 0.7236], ["Al", "4a", 0, 0.4265, 0.5692], ["Te", "4a", 0, 0.0421, 0.9596], ["Te", "4a", 0, 0.2894, 0.3537], ["Te", "4a", 0, 0.3118, 0.6702], ["Te", "4a", 0, 0.3634, 0.0286], ["Te", "4a", 0, 0.4971, 0.7432]], "relaxed_in": "r²SCAN+rVV10", "before_relaxation": {"source": "a calculated one from the Alexandria database", "space_group": "Cmc2_1", "cell": {"a": 4.37, "b": 19.8, "c": 12.848}, "sites": [["Ag", "4a", 0, 0.2241, 0], ["La", "4a", 0, 0.1189, 0.342], ["La", "4a", 0, 0.1268, 0.7253], ["Al", "4a", 0, 0.4251, 0.5684], ["Te", "4a", 0, 0.0416, 0.9578], ["Te", "4a", 0, 0.2893, 0.3533], ["Te", "4a", 0, 0.3114, 0.6725], ["Te", "4a", 0, 0.365, 0.0305], ["Te", "4a", 0, 0.4961, 0.7439]]}}, "values": {"formation_energy_eV_per_atom": -1.183, "energy_above_hull_meV_per_atom": 40, "cohesive_energy_eV_per_atom": 4.28, "band_gap_eV": 0.99, "gap_is_direct": false, "least_direct_gap_eV": 1.1, "density_g_per_cm3": 6.39, "volume_Å3_per_atom": 30.35, "magnetic_order": "none", "formation_energy_with_spin_orbit_eV_per_atom": -1.175, "band_gap_with_spin_orbit_eV": 0.92, "least_direct_gap_with_spin_orbit_eV": 0.98, "dimensions_of_bonding": 3, "is_polar": true, "nearest_neighbours_Å": {"Al–Te": 2.6, "Ag–Te": 2.8, "La–Te": 3.18}, "neighbours": {"Ag": "6 Te (5 at 2.80 to 3.15 and 1 at 3.57 Å) [AgTe₆ octahedron, uneven bonds, angles 80 to 99°]", "La1 and La2": "8 Te at 3.18 to 3.67 Å", "Al": "4 Te (1 at 2.60, 1 at 2.63 and 2 at 2.66 Å) [AlTe₄, with angles of 92, 109, 110 and 118°]", "Te1": "2 Al at 2.66 Å (110° apart), 2 La at 3.46 and 3.51 Å and 1 Ag at 3.57 Å", "Te2": "2 Ag at 2.88 Å (98° apart) and 3 La (2 at 3.18 and 1 at 3.35 Å)", "Te3": "1 Al at 2.60 Å, 2 Ag at 3.15 Å and 3 La (2 at 3.36 and 1 at 3.67 Å)", "Te4": "1 Ag at 2.80 Å and 4 La (2 at 3.26 and 2 at 3.32 Å)", "Te5": "1 Al at 2.63 Å and 4 La (2 at 3.37 and 2 at 3.39 Å)"}, "shortest_distances_of_other_pairs_Å": {"Ag–Al": 3.74, "Ag–La": 3.99}, "lowest_mixture_of_other_formulas": [{"formula": "La2Te3", "space_group": "Pnma", "share_of_atoms": 0.556, "formation_energy_eV_per_atom": -1.885, "structure_is_by_analogy": true}, {"formula": "AgAlTe2", "space_group": "I-42d", "share_of_atoms": 0.444, "formation_energy_eV_per_atom": -0.398, "structure_is_from": "the Materials Project"}], "energy_above_that_mixture_meV_per_atom": 40}, "notes_on_the_results": {"notes": ["Through its 6 Te, Ag shares a face with 1 La, edges with 2 Ag, 5 La and 2 Al, and corners with 5 La. Through its 8 Te, La1 shares faces with 3 La, edges with 3 Ag, 3 La and 2 Al, and corners with 3 Ag, 4 La and 2 Al. Through its 8 Te, La2 shares faces with 1 Ag and 3 La, edges with 2 Ag and 3 La, and corners with 2 Ag, 4 La and 5 Al. Through its 4 Te, Al shares edges with 2 Ag and 2 La, and corners with 7 La and 2 Al (Al–Te–Al 110°).", "The formation energy is relative to fcc Ag, double hcp La, fcc Al and trigonal Te.", "No moments survive from a start with parallel spins.", "The band gap is indirect, from a point near k = (0.19, 1, 0) to a point near k = (0, 1, 0.22). At their nearest, the two edges' k-points lie 0.29 Å⁻¹ apart. The least direct gap lies at a point near k = (0, 1, 0.22). Here k is in the reciprocal axes of the conventional cell."], "on_the_method": {"known_error": "On compounds with a large volume per atom in our tests, it missed measured formation enthalpies by 0.06 eV per atom and volumes by 1.7% on average. Its competing phases and elements may have used any of our builds. Put on one zero, their energies agreed within 0.13 meV per atom in nine of ten, but about one magnetic run in fifty ended in another state."}}, "run_times": {"relaxation_and_ground_state": ["The learned potential PET-MAD, first guess at the structure, which DFT may not use (18 atoms): 15 s on 4 vCPUs (AMD EPYC).", "r²SCAN+rVV10 single point, 2 runs (18 atoms): 18 s (10 k-points) and 43 s (20 k-points, spin-polarised) on 4 vCPUs (AMD EPYC).", "r²SCAN+rVV10 single point (18 atoms, 80 k-points): 16 s on 16 vCPUs (AMD EPYC).", "r²SCAN+rVV10 relaxation (18 atoms, 40 k-points, 6 steps): 37 s on 16 vCPUs (AMD EPYC).", "r²SCAN+rVV10 single point with band energies, 2 runs (18 atoms, 20 k-points): 15 s (bands at 14 k-points) and 29 s (bands at 49 k-points) on 16 vCPUs (AMD EPYC).", "r²SCAN+rVV10+SOC single point with band energies (18 atoms, 10 k-points, bands at 13 k-points): 36 s on 16 vCPUs (AMD EPYC).", "Together these used 41 vCPU-minutes."]}}